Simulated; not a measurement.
{"formula": "C16H12CdN10S2", "space_group": "P-1", "property": "surface energy and band edges", "of": {"face": "(0 1 0)", "terminations": ["N, with C at 0.15 Å and S at 0.29 Å beneath it as cut", "H, with H at 0.15 Å and C at 0.68 Å beneath it as cut"]}, "method": {"name": "r²SCAN+rVV10 on a slab, with HSE06 for the band edges that are marked so", "program": "dft", "known_error": "In our tests on ten faces, ionisation energies were on average 0.4 eV off in HSE06 and 0.8 in r²SCAN, and up to 1.1 and 1.7 too low (MgO), and seven faces' affinities 0.3 and 0.4 eV off on average, and up to 0.9 and 1.2; the surface energy is untested."}, "notes": ["The band edges are the crystal's own, and leave out the face's states in the gap, which either side may hold.", "Layers, chains or molecules can stay where the learned potential left them, with forces under the limit, so the outer atoms' moves are unsure.", "The cut breaks 1.7 Cd–N (2.37 Å) bonds per nm², for the two new faces together.", "The slab's two sides differ, so its energy and stress are their means, and any pair of numbers is in the order of the terminations.", "The slab is bare and stoichiometric. A learned potential (PET-OMat) chose its cut and starting positions, from which r²SCAN+rVV10 relaxed it, with its middle held. A reconstruction may have been missed.", "The remaining notes are on the crystal's structure and ground state.", "The gap in r²SCAN+rVV10 is typically 20 to 30% too narrow, by our tests."], "values": {"mean_surface_energy_J_per_m2": 0.19, "ionisation_energy_eV": [7.09, 5.44], "electron_affinity_eV": [3.81, 2.17], "ionisation_energy_hse06_eV": [7.54, 5.9], "electron_affinity_hse06_eV": [3.4, 1.75], "filled_surface_states_above_valence_top_eV": 0.31, "empty_surface_states_below_conduction_bottom_eV": 0.22, "mean_tensile_surface_stress_averaged_over_directions_N_per_m": 0.1, "outer_atoms_move_out_from_slab_middle_A": [{"N": -0.04}, {"H": 0.32}]}, "structure": {"cell": {"a": 5.705, "b": 8.156, "c": 10.17, "alpha": 86.59, "beta": 80.99, "gamma": 90.79}, "sites": [["Cd", "1a", 0, 0, 0], ["C", "2i", 0.0106, 0.596, 0.6704], ["C", "2i", 0.0628, 0.3509, 0.8174], ["C", "2i", 0.0883, 0.2013, 0.4866], ["C", "2i", 0.1413, 0.7881, 0.4447], ["C", "2i", 0.158, 0.3003, 0.3714], ["C", "2i", 0.2408, 0.5034, 0.1134], ["C", "2i", 0.2921, 0.6766, 0.4944], ["C", "2i", 0.4615, 0.0542, 0.1632], ["N", "2i", 0.0519, 0.723, 0.0733], ["N", "2i", 0.0503, 0.5097, 0.213], ["N", "2i", 0.2293, 0.5816, 0.6064], ["N", "2i", 0.2447, 0.6303, 0.0282], ["N", "2i", 0.2895, 0.0722, 0.1149], ["H", "2i", 0.2015, 0.8633, 0.3539], ["H", "2i", 0.2137, 0.1183, 0.5232], ["H", "2i", 0.2205, 0.3087, 0.7579], ["H", "2i", 0.338, 0.2997, 0.3186], ["H", "2i", 0.3665, 0.4051, 0.1051], ["H", "2i", 0.4709, 0.66, 0.4427], ["S", "2i", 0.3023, 0.9634, 0.7658]], "relaxed_in": "r²SCAN+rVV10", "starting_structure": "a measured one from the Crystallography Open Database", "slab": {"atoms": 123, "thickness_A": 24.4, "surface_cell": {"a": 5.7, "b": 10.17, "gamma": 99.0}}}, "ground_state": {"method": "r²SCAN+rVV10", "program": "dft", "energy_above_hull_meV_per_atom": 259, "magnetic_order": "none"}, "notes_on_the_results": {"notes": ["The remaining notes are on the crystal's structure and ground state.", "Its volume ends 5% smaller than in the measured structure from which it began. The calculation leaves out thermal and zero-point expansion."]}, "run_times": {"this_property": ["The learned potential PET-OMat, first guess at the structure, which DFT may not use (41 atoms): 19 s on 4 vCPUs (AMD EPYC).", "The learned potential PET-OMat, screening and relaxations of candidate slabs, 4 runs: from 2.1 min (at most 128 atoms, 1 face) to 12 min (at most 128 atoms, 12 faces) on 16 vCPUs, summing to 24 min.", "r²SCAN+rVV10 relaxation in a fixed cell, 6 runs (6 k-points, cell with vacuum): from 41 s (123 atoms, 6 steps) to 3.2 min (123 atoms, 26 steps) on 16 vCPUs (Intel Xeon), summing to 11 min.", "r²SCAN+rVV10 single point, 13 runs: from 7 s (41 atoms, 24 k-points) to 47 s (123 atoms, 12 k-points, cell with vacuum) on 16 vCPUs (Intel Xeon), summing to 5.2 min.", "r²SCAN+rVV10 single point with band energies, 5 runs: from 5 s (41 atoms, 12 k-points, bands at 1 k-point) to 1.7 min (123 atoms, 8 k-points, bands at 22 k-points, cell with vacuum) on 16 vCPUs (Intel Xeon), summing to 4.8 min.", "HSE06 single point with band energies (41 atoms, 12 k-points, bands at 2 k-points): 37 s on 16 vCPUs (Intel Xeon).", "HSE06 single point, 3 runs (82 atoms, cell with vacuum): from 56 s (3 k-points) to 2.1 min (6 k-points) on 16 vCPUs (Intel Xeon), summing to 4.4 min.", "Together these used 13 vCPU-hours.", "These runs were for 3 cuts of its faces together."]}}